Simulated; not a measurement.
{"formula": "Ti2Mn2CoRhGe2", "space_group": "P-4m2", "property": "Bader charges", "method": {"name": "r²SCAN, with Bader's analysis of the density", "program": "our DFT code", "known_error": "In our tests on over 100 crystals, our DFT code's and VASP's mean charges of an element differed by 0.01 e in the median, and by about 0.3 e at most, in perchlorates, where our DFT code's match a calculation with all the electrons."}, "notes": ["Sites are numbered by element in the order of the structure's list, and are given only where an element's atoms differ by 0.05 e or more.", "A Bader charge is not an oxidation state: in a salt it's usually smaller, and in an alloy it also counts how the atoms share the space.", "Our own script averages the atoms' charges, and gives any maximum of the density on a bond between two like atoms of a non-metal or metalloid to those atoms.", "The remaining notes are on the crystal's structure and ground state.", "r²SCAN puts the magnetic metals Cr, Fe and Co too low in energy beside many of their compounds, so one that has been made can seem unstable, most of all where that element is among its competing phases.", "In an intermetallic compound, boride, carbide or silicide of a transition metal, the gap in r²SCAN can be too wide as well as too narrow."], "values": {"mean_charges_e": {"Ti": 1.33, "Mn": -0.15, "Co": -0.66, "Rh": -1.1, "Ge": -0.3}, "charges_of_unlike_sites_e": {"Mn1": -0.18, "Mn2": -0.11}, "mean_basin_volumes_Å3": {"Ti": 9.0, "Mn": 12.1, "Co": 13.1, "Rh": 16.8, "Ge": 14.2}}, "structure": {"cell": {"a": 4.14, "c": 5.868}, "sites": [["Ti", "2g", 0, 0.5, 0.2448], ["Mn", "1a", 0, 0, 0], ["Mn", "1c", 0.5, 0.5, 0.5], ["Co", "1b", 0.5, 0.5, 0], ["Rh", "1d", 0, 0, 0.5], ["Ge", "2g", 0, 0.5, 0.7581]], "relaxed_in": "r²SCAN", "starting_structure": "a calculated one from the Open Quantum Materials Database"}, "ground_state": {"method": "r²SCAN", "program": "our DFT code", "energy_above_hull_meV_per_atom": 170, "magnetic_order": "none"}, "run_times": {"this_property": ["Our DFT code, r²SCAN single point with Bader charges (8 atoms, 864 k-points): 42 s on 4 vCPUs (AMD EPYC)."]}}